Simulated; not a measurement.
{"formula": "BaScP", "space_group": "P4/nmm", "property": "relaxed structure and formation energy", "method": {"name": "r²SCAN+rVV10", "program": "dft", "known_error": "On layered crystals in our tests, it missed measured formation enthalpies by 0.08 eV per atom and volumes by 1.9% on average. Its competing phases and elements may have used any of our builds. Put on one zero, their energies agreed within 0.13 meV per atom in nine of ten, but about one magnetic run in fifty ended in another state."}, "notes": ["A learned potential took the relaxation's first steps, and DFT finished it. No distortion of lower symmetry was looked for, except any that an order of spins or orbitals brings, so the crystal may be unstable against one.", "The hull is built from a list of measured and predicted phases of these elements, in the same method. Most of those were relaxed by a learned potential and then loosely by DFT, which in a few left the potential's cell as it was.", "In our tests the cohesive energies of 22 transition metals missed by 0.4 eV per atom on average, and a compound carries its elements' errors in proportion.", "The states at the Fermi level are averaged over about 0.1 eV.", "Our list of phases has no other structure of this formula, so none was compared."], "caution": "Some of these results are doubtful; see the notes after them.", "values": {"formation_energy_eV_per_atom": -1.113, "energy_above_hull_meV_per_atom": 41, "cohesive_energy_eV_per_atom": 4.44, "band_gap_eV": 0.0, "states_at_fermi_level_per_eV_per_atom": 0.63, "unenhanced_sommerfeld_coefficient_mJ_per_K2_per_mol_of_atoms": 1.49, "density_g_per_cm3": 3.78, "volume_Å3_per_atom": 31.21, "magnetic_order": "ferromagnetic", "kind_of_order_is_decided_in_this_method": true, "net_moment_μB_per_formula_unit": 0.1, "dimensions_of_bonding": 2, "is_polar": false, "nearest_neighbours_Å": {"Sc–P": 2.68, "Ba–P": 3.39}, "neighbours": {"Ba": "4 P at 3.39 Å [BaP₄, all to one side, with angles of 78 and 126°]", "Sc": "4 P at 2.68 Å and 4 Sc at 3.01 Å [ScP₄ tetrahedron, angles 105 to 112°]", "P": "4 Sc at 2.68 Å and 4 Ba at 3.39 Å"}, "shortest_distances_of_other_pairs_Å": {"Ba–Sc": 3.82}, "lowest_mixture_of_other_formulas": [{"formula": "Sc3P2", "space_group": "Pnma", "share_of_atoms": 0.556, "formation_energy_eV_per_atom": -1.442, "structure_is_from": "the Materials Project"}, {"formula": "Ba5P3", "space_group": "P6_3/mcm", "share_of_atoms": 0.296, "formation_energy_eV_per_atom": -1.191, "structure_is_by_analogy": true}, {"formula": "Ba", "share_of_atoms": 0.148}], "energy_above_that_mixture_meV_per_atom": 41}, "structure": {"origin_choice": 2, "cell": {"a": 4.261, "c": 10.315}, "sites": [["Ba", "2c", 0.25, 0.25, 0.3075], ["Sc", "2a", 0.75, 0.25, 0], ["P", "2c", 0.25, 0.25, 0.8422]], "relaxed_in": "r²SCAN+rVV10", "before_relaxation": {"source": "a calculated one from the Alexandria database", "space_group": "P4/nmm", "origin_choice": 2, "cell": {"a": 4.291, "c": 10.421}, "sites": [["Ba", "2c", 0.25, 0.25, 0.306], ["Sc", "2a", 0.75, 0.25, 0], ["P", "2c", 0.25, 0.25, 0.8452]]}}, "notes_on_the_results": {"notes": ["Through its 4 P, Ba shares edges with 4 Ba and 4 Sc, and corners with 4 Ba (Ba–P–Ba 126°) and 8 Sc. Through its 4 P, Sc shares edges with 4 Ba and 4 Sc, and corners with 8 Ba and 4 Sc (Sc–P–Sc 105°).", "The strongest bonds, judged by their lengths, form layers, and the shortest contact between those is Ba–Ba at 4.99 Å.", "The formation energy is relative to bcc Ba, hcp Sc (ferromagnetic in r²SCAN+rVV10, unlike the real metal; the moments lower that metal by about 40 meV per Sc atom) and black P (measured enthalpies usually start from red P or else from white P, which lies higher).", "DFT often gives a metal weak moments that the real one lacks, so this one's may not be real."]}, "run_times": {"relaxation_and_ground_state": ["The learned potential PET-MAD, first guess at the structure, which DFT may not use (6 atoms): 14 s on 4 vCPUs (Intel Xeon).", "r²SCAN+rVV10 single point, 10 runs: from 9 s (6 atoms, 192 k-points, light settings) to 30 s (6 atoms, 64 k-points, spin-polarised) on 4 vCPUs (AMD EPYC), summing to 3.0 min.", "r²SCAN+rVV10 single point, 5 runs (spin-polarised, light settings): from 5 s (12 atoms, 100 k-points) to 35 s (12 atoms, 128 k-points) on 16 vCPUs (AMD EPYC), summing to 91 s.", "r²SCAN+rVV10 relaxation, 10 runs (spin-polarised): from 12 s (6 atoms, 196 k-points, 6 steps) to 69 s (24 atoms, 81 k-points, 6 steps) on 16 vCPUs (AMD EPYC), summing to 5.4 min.", "r²SCAN+rVV10 single point with band energies (6 atoms, 512 k-points, bands at 126 k-points, spin-polarised): 23 s on 16 vCPUs (AMD EPYC).", "Together these used 2.2 vCPU-hours."]}}